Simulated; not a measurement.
{"formula": "Y2MgSe4", "space_group": "Fd-3m", "property": "point defect", "of": {"defect": "Br on Se's site"}, "method": {"name": "HSE06 supercell at one k-point, with the atoms held where r²SCAN+rVV10 left them after a search in PBEsol, and corrected for its size", "program": "VASP 6.6.1, with our DFT code for the band gap and the permittivities, and pydefect 0.10.1 for the correction", "known_error": "Twenty donors' levels were 0.13 eV from measured ones on average, but the eight deeper than 0.1 eV were 0.3 off and the worst 1.2."}, "notes": ["Charges from +1 to −1 were calculated, in a supercell of 56 atoms whose images lie 11.6 Å apart. There, at one mean-value k-point, away from Γ, VASP relaxed ten defect structures with PBEsol, and then, with r²SCAN+rVV10, the best at each charge that the defect held. A relaxation stops, often at its first step in the second functional, once it is predicted to gain under 4 meV more in the first or 8 meV in the second, and that gain is counted. One that runs out of steps may have up to 50 meV left. The size correction (after Kumagai and Oba) uses a static permittivity of 12.1.", "Only the nearest neighbours are listed, so longer bonds may be left out.", "A shallow level's depth isn't the hybrid's own, since the model takes its mass and permittivity from the study in r²SCAN.", "The remaining notes are on the crystal's structure and ground state.", "The gap in r²SCAN+rVV10 is typically 20 to 30% too narrow, by our tests."], "caution": "Some of these results are doubtful; see the notes after them.", "structure": {"origin_choice": 2, "cell": {"a": 11.588}, "sites": [["Y", "16c", 0, 0, 0], ["Mg", "8b", 0.375, 0.375, 0.375], ["Se", "32e", 0.2459, 0.2459, 0.2459]], "relaxed_in": "r²SCAN+rVV10", "starting_structure": "a calculated one from the Materials Project"}, "values": {"host_band_gap_eV": 2.17, "stable_charges": [1, 0], "transition_levels": [{"charges": "+1/0", "above_valence_band_eV": 2.13, "below_conduction_band_eV": 0.04, "kind": "shallow donor"}]}, "ground_state": {"method": "r²SCAN+rVV10", "program": "our DFT code", "energy_above_hull_meV_per_atom": 7, "magnetic_order": "none"}, "notes_on_the_results": {"notes": ["VASP then ran HSE06 on two of the defect's structures and on the perfect cell, with the atoms held. Those are the states that were stable in r²SCAN or might become so, and the hybrid hasn't tested any other charge. The valence-band top is the perfect cell's highest level, moved by r²SCAN's step from its k-point to the true top, and the gap of 2.2 eV is HSE06's by our DFT code.", "As the Fermi level rises through the gap, the defect's charge goes from +1 to 0. (+1/0) is shallow: no deeper state of its electron was found, and a hydrogen-like model with a calculated band mass of 0.39 free-electron masses binds it by roughly 0.036 eV. No negative state was found to be stable in the gap.", "Counting from the valence-band top, the study from r²SCAN+rVV10's energies, in the same gap, has (+1/0) shallow, about 0.036 eV from the conduction-band bottom by a hydrogen-like model.", "At a charge of +1, it has 1 Mg at 2.77 Å and 3 Y at 3.04 Å, where Se had 1 Mg at 2.59 Å and 3 Y at 2.85 Å.", "In HSE06 some of the charge is in a band at a charge of 0, so that state is left out.", "At a charge of −1 the extra electrons spread widely from each of the search's usual starting structures that settled in PBEsol, whose conduction band lies too low. So four distorted starting structures were relaxed again at a k-point where that band lies 0.68 eV higher. None gave a settled structure with those electrons localised in the gap. A DX centre isn't ruled out.", "These further numbers aren't settled. A state at a charge of 0 isn't counted, since some of the charge is in a band. If it is counted, then by HSE06's own states, at +1 and 0, (+1/0) lies 0.23 eV inside the conduction band. The energy of so spread an electron depends on the cell. At its one k-point, the perfect crystal's lowest empty level lies 0.46 eV above the conduction-band bottom, and the electron gains up to 0.08 eV by exchange with itself."]}, "run_times": {"this_property": ["Our DFT code, r²SCAN single point, 2 runs (14 atoms): 11 s (3×3×3 k-mesh) and 12 s (5×5×5 k-mesh) on 4 vCPUs (AMD EPYC).", "Our DFT code, r²SCAN single point with band energies, 3 runs (14 atoms): from 8 s (3×3×3 k-mesh, bands at 2 k-points) to 14 s (3×3×3 k-mesh, bands at 22 k-points) on 4 vCPUs (AMD EPYC), summing to 35 s.", "Our DFT code, HSE06 single point (14 atoms, 3×3×3 k-mesh): 29 s on 16 vCPUs (AMD EPYC).", "Our DFT code, r²SCAN DFPT Γ-point phonons, permittivity and Born charges with their ground state (14 atoms, 4×4×4 k-mesh, further k-points of its own for the field's response): 64 s on 16 vCPUs (AMD EPYC).", "pydefect, finite-size charge corrections, 10 runs: 2 to 3 s each on 4 vCPUs, summing to 21 s.", "Its runs, timed or not, include those on the perfect crystal, and the semilocal search for the defect's structures."]}}